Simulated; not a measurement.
{"formula": "MnPd5Au6", "space_group": "Cmmm", "property": "orbital make-up of the electronic states", "method": {"name": "r²SCAN, with Löwdin's projections of the states", "program": "our DFT code", "known_error": "In our tests on 61 crystals, our DFT code and VASP agreed within 0.05 eV on a centre and 1 point on a share nine times in ten, but another choice of orbitals often changes a share by 10 to 60% of itself, and typically moves a centre by 0.1 eV, or by 0.3 for an early metal's d and 0.7 for a metal's p."}, "notes": ["Our DFT code projects the states on free atoms' orbitals, made orthogonal by Löwdin's method, and our own script averages over energy, so counts and shares are approximate.", "A shell's centre is the mean energy of the middle 80% of its filled states, over all its element's atoms, and its marks are the means around their 10% and 90% points. Its count includes its share of the bonds, so a formally empty shell has one too.", "Energies are from the Fermi level, and states are counted down to −12 eV. A shell may have gaps between its marks, so its centre is a mean and needn't be a level. Weight in a distant band can pull a mark far out, and the centre too.", "Densities of states are of both spins, and are converged to about 5%, except beside narrow peaks and in dips. Those at the Fermi level are averaged over about 0.1 eV, so beside a steep edge they take in its tail.", "The rest of the states lies in shells that aren't named, such as most elements' outer s, or in no orbital, as between the atoms. Most metals' empty p shells aren't projected on, so their neighbours' counts and shares take in part of that weight.", "These states are calculated without spin–orbit coupling, which would split Au 5d.", "The remaining notes are on the crystal's structure and ground state.", "r²SCAN can give a metal moments that are too large, or that the real one lacks, and can choose the wrong order."], "caution": "The crystal's structure or ground state is in some doubt; see the notes after the results.", "structure": {"cell": {"a": 4.044, "b": 12.093, "c": 7.931}, "sites": [["Mn", "2a", 0, 0, 0], ["Pd", "2d", 0, 0, 0.5], ["Pd", "4i", 0, 0.3374, 0], ["Pd", "4j", 0, 0.3337, 0.5], ["Au", "4l", 0, 0.5, 0.2502], ["Au", "8n", 0, 0.1668, 0.2491]], "relaxed_in": "r²SCAN", "starting_structure": "a calculated one from the Alexandria database"}, "values": {"filled_shells": {"Mn 3d": {"electrons_per_atom": 5.4, "centre_eV": -3.39, "lower_mark_eV": -5.4, "upper_mark_eV": -1.7}, "Pd 4d": {"electrons_per_atom": 9.4, "centre_eV": -2.23, "lower_mark_eV": -5.0, "upper_mark_eV": -0.8}, "Au 5d": {"electrons_per_atom": 9.7, "centre_eV": -4.32, "lower_mark_eV": -5.9, "upper_mark_eV": -1.8}}, "states_at_the_fermi_level_per_eV_per_atom": 0.38, "mean_states_per_eV_per_atom_in_ranges_from_the_fermi_level": {"−1.5 to 0 eV": 1.28, "−0.3 to 0 eV": 0.37, "0 to 0.3 eV": 0.38, "0 to 1.5 eV": 0.32}, "shares_at_the_fermi_level_percent": {"Pd 4d": 47, "Au 5d": 15, "Mn 3d": 2, "the rest": 36}, "states_at_the_fermi_level_per_eV_per_atom_of_its_element": {"Mn 3d": 0.11, "Pd 4d": 0.42, "Au 5d": 0.11}}, "ground_state": {"method": "r²SCAN", "program": "our DFT code", "energy_above_hull_meV_per_atom": 9, "magnetic_order": "ferromagnetic", "kind_of_order_is_decided_in_this_method": false}, "notes_on_the_results": {"notes": ["Within 1.5 eV of the Fermi level the density of states, per eV and atom and averaged over about 0.1 eV, is highest (2.13) at the lower end of that range. Within 1.5 eV of the Fermi level it is lowest (0.27) at +1.00 eV.", "The remaining notes are on the crystal's structure and ground state.", "The magnetic order is undecided, since the lowest states are too close to rank with confidence."]}, "run_times": {"this_property": ["Our DFT code, r²SCAN single point with density of states (12 atoms, 405 k-points, 2,601-point k-mesh for the density of states, spin-polarised): 2.0 min on 16 vCPUs (AMD EPYC)."]}}